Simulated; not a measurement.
{"formula": "ScSi4B18C", "space_group": "C2/m", "property": "Seebeck coefficient against doping and temperature", "of": {"carriers": "holes"}, "method": {"name": "Boltzmann equation at a constant relaxation time, on r²SCAN's bands with spin–orbit coupling", "program": "The DFT code and BoltzTraP2 26.3.1", "known_error": "In our only tests with gaps over 1 eV in r²SCAN, on three oxides and TiCoSb, whose gaps reach 2.2 eV, it fell short of all 14 measured coefficients, typically by a third."}, "notes": ["BoltzTraP2 interpolated the bands from 288 k-points that symmetry leaves distinct, and misses further points near the edges by about 3 meV.", "Each mass is that of one parabolic band with as many holes and the same conductivity or Seebeck coefficient. Those are of the holes alone, and count the undoped crystal's own among them.", "The values without an axis are for grains of all orientations side by side. In so low a symmetry the axes are the conductivity's principal ones, which are found anew at each doping and temperature.", "While one sign of carrier conducts, the coefficient depends on how the relaxation time changes with energy, and not on its length. The second set of values has scattering in proportion to the density of states, which in doped crystals missed measurements by more, nearly always falling short, and sometimes had the wrong sign.", "The highest power factor is sought among the dopings of 10¹⁷ to 10²¹ per cm³ that give the coefficient the carriers' own sign, and leave the Fermi level within 0.5 eV of the gap.", "Doping only moves the Fermi level in the static crystal's bands, which is crude at 10²¹ per cm³. Phonon drag and polarons are left out, and whether the crystal can be so doped or so heated isn't calculated.", "The remaining notes are on the crystal's structure and ground state.", "In an intermetallic compound, boride, carbide or silicide of a transition metal, the gap in r²SCAN can be too wide as well as too narrow."], "caution": "Some of these results are doubtful; see the notes after them.", "structure": {"cell": {"a": 12.193, "b": 9.961, "c": 7.83, "beta": 104.95}, "sites": [["Sc", "4e", 0.25, 0.25, 0], ["Si", "4i", 0.0715, 0, 0.9273], ["Si", "4i", 0.2357, 0, 0.1572], ["Si", "8j", 0.0403, 0.1932, 0.7575], ["B", "4i", 0.376, 0, 0.0627], ["B", "4i", 0.4881, 0, 0.7694], ["B", "8j", 0.035, 0.356, 0.9135], ["B", "8j", 0.1101, 0.41, 0.1265], ["B", "8j", 0.118, 0.2045, 0.393], ["B", "8j", 0.142, 0.3705, 0.4881], ["B", "8j", 0.1574, 0.2192, 0.6246], ["B", "8j", 0.1972, 0.3235, 0.3007], ["B", "8j", 0.2117, 0.0851, 0.5219], ["B", "8j", 0.2386, 0.1537, 0.325], ["C", "4i", 0.4482, 0, 0.5509]], "relaxed_in": "r²SCAN", "starting_structure": "a guess, made by putting other elements into another crystal's structure, and relaxing or resizing it with learned potentials"}, "values": {"net_doping_per_cm3": [1e+18, 1e+19, 1e+20, 1e+21], "seebeck_coefficient_microvolt_per_K": {"300 K": [572, 379, 207, 71], "600 K": [687, 489, 295, 117], "900 K": [660, 536, 339, 150]}, "seebeck_coefficient_with_scattering_by_density_of_states_microvolt_per_K": {"300 K": [379, 190, 61, 38], "600 K": [549, 353, 174, 65], "900 K": [502, 436, 247, 94]}, "seebeck_coefficient_by_axis_microvolt_per_K": {"best conducting": {"300 K": [573, 377, 194, 83], "600 K": [669, 471, 276, 125], "900 K": [651, 541, 345, 152]}, "second": {"300 K": [561, 371, 211, 53], "600 K": [695, 497, 304, 102], "900 K": [664, 520, 324, 138]}, "third": {"300 K": [594, 402, 231, 79], "600 K": [707, 509, 314, 127], "900 K": [669, 552, 355, 163]}}, "conductivity_over_relaxation_time_1e18_per_ohm_m_s": {"300 K": [0.046, 0.45, 4.0, 30], "600 K": [0.033, 0.32, 3.1, 26], "900 K": [0.029, 0.26, 2.6, 22]}, "conductivity_over_relaxation_time_by_axis_1e18_per_ohm_m_s": {"best conducting": {"300 K": [0.061, 0.6, 5.5, 36], "600 K": [0.04, 0.39, 3.8, 32], "900 K": [0.035, 0.31, 3.1, 27]}, "second": {"300 K": [0.052, 0.5, 4.3, 32], "600 K": [0.038, 0.38, 3.6, 27], "900 K": [0.032, 0.29, 2.8, 22]}, "third": {"300 K": [0.024, 0.24, 2.2, 21], "600 K": [0.021, 0.21, 2.0, 18], "900 K": [0.02, 0.18, 1.8, 16]}}, "undoped_seebeck_coefficient_microvolt_per_K": {"600 K": 180, "900 K": 142}, "undoped_seebeck_coefficient_with_scattering_by_density_of_states_microvolt_per_K": {"600 K": -235, "900 K": -147}, "undoped_seebeck_coefficient_by_axis_microvolt_per_K": {"best conducting": {"600 K": 127, "900 K": 58}, "second": {"600 K": 299, "900 K": 237}, "third": {"600 K": 84, "900 K": 162}}, "undoped_conductivity_over_relaxation_time_1e18_per_ohm_m_s": {"600 K": 0.00018, "900 K": 0.012}, "undoped_conductivity_over_relaxation_time_by_axis_1e18_per_ohm_m_s": {"best conducting": {"600 K": 0.00021, "900 K": 0.015}, "second": {"600 K": 0.00019, "900 K": 0.012}, "third": {"600 K": 0.00012, "900 K": 0.0083}}, "undoped_carriers_of_each_sign_per_cm3": {"600 K": 3000000000000000.0, "900 K": 2.6e+17}, "fermi_level_below_the_valence_band_top_eV": {"300 K": [-0.08, -0.02, 0.04, 0.16], "600 K": [-0.26, -0.14, -0.02, 0.14], "900 K": [-0.46, -0.29, -0.11, 0.1]}, "conductivity_mass_in_electron_masses": {"300 K": [0.61, 0.63, 0.71, 0.95], "600 K": [0.86, 0.87, 0.9, 1.1], "900 K": [1.1, 1.1, 1.1, 1.3]}, "seebeck_mass_in_electron_masses": {"300 K": [1.8, 1.9, 2.2, 2.5], "600 K": [2.2, 2.2, 2.3, 2.2], "900 K": [2.2, 2.2, 2.2, 2.0]}, "highest_power_factor_over_relaxation_time_1e10_W_per_m_K2_s": {"300 K": 20, "600 K": 40, "900 K": 51}, "doping_at_that_power_factor_per_cm3": {"300 K": 3e+20, "600 K": 5e+20, "900 K": 7e+20}, "seebeck_coefficient_at_that_power_factor_microvolt_per_K": {"300 K": 136, "600 K": 168, "900 K": 180}, "gap_of_these_bands_eV": 1.08}, "ground_state": {"method": "r²SCAN", "program": "dft", "energy_above_hull_meV_per_atom": 0, "magnetic_order": "none"}, "notes_on_the_results": {"notes": ["The undoped crystal's own electrons and holes change the coefficient by 10 μV/K or more up to 10¹⁸ per cm³ at 900 K, and the second set's often at heavier doping and lower temperature too. Those values hang on the gap, and on giving electrons and holes the same relaxation time. r²SCAN usually makes a gap too narrow.", "The bands have a gap of 1.08 eV, against a gap of 1.12 eV without spin–orbit coupling.", "Within 0.3 eV of their top, the valence bands have maxima at the zone-boundary point k = (1, 0, 0) (one valley), at a point near k = (0.54, 0, −0.23) (2 valleys, 0.04 eV lower), at a point near k = (0, 0.21, 0) (2 valleys, 0.07 eV lower), at a point near k = (0.58, 0, −0.33) (2 valleys, 0.12 eV lower) and further off at other points. Here k is in the reciprocal axes of the conventional cell. Valleys with a barrier of under 15 meV between them count as one.", "The undoped values hang on the gap, and the coefficient above all on the assumption that electrons and holes have the same relaxation time. At 600 and 900 K the two sets disagree even in its sign, so the bands alone don't settle it. At 600 K they hold only for a perfect crystal, since a real one's defects can outnumber so few carriers. At 600 K the coefficient can be tens of μV/K off, since the sums count no state over 18 kT from the Fermi level. At 300 K the gap is too wide for the sums to give them."]}, "run_times": {"this_property": ["r²SCAN+SOC single point with band energies, 3 runs (48 atoms, 24 k-points): from 28 s (bands at 32 k-points) to 2.6 min (bands at 175 k-points) on 16 vCPUs, summing to 4.4 min.", "BoltzTraP2, band interpolation and Boltzmann transport (48 atoms, 19 bands, 288 irreducible k-points): 8 s on 4 vCPUs (AMD EPYC).", "BoltzTraP2, band interpolation and search for valleys (48 atoms, 19 bands, 288 irreducible k-points): 5 s on 4 vCPUs (AMD EPYC).", "Together these used 71 vCPU-minutes."]}}